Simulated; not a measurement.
{"reaction": "BHCl2 → BCl2 + H", "what": "Loss of H from dichloroborane as a radical, in the gas", "about": "Each species is calculated as one uncharged molecule in vacuum, in its lowest form found, whatever its form in a real solid, liquid or vapour. Molecules are chosen to fill series, and some have never been made.", "series": ["Loss of H from MHCl2 as a radical, in the gas", "Loss of X from BCl2X as a radical, in the gas", "Loss of H from BHZ2 as a radical, in the gas", "Loss of H from BHₙCl₃₋ₙ as a radical, in the gas"], "method": {"program": "The DFT code, in Gaussian basis sets, with all electrons and scalar relativity (X2C).", "structures": "Shapes, conformers and spins were searched with the learned potential OrbMol-v2. The lowest few of each spin were then relaxed in PBE0-D3(BJ), which also gave the harmonic vibrations. That used x2c-TZVPPall on C and H, and the energies' basis on other atoms.", "energies": "Single points on those structures, each with a search for lower electronic states, in x2c-TZVPPall (quadruple zeta from K on) with added diffuse functions, and with no counterpoise correction. Open shells are unrestricted, and so is a singlet where that lowers it. Each species has the spin that is lowest in ωB97M-V, which is the main method. ωB97M(2) is a double hybrid.", "CCSD(T)": "On restricted Hartree–Fock orbitals, in x2c-TZVPPall, plus MP2's change on going to x2c-QZVPPall with added diffuse functions. Hf to Hg instead have cc-pwCVTZ-PP and cc-pwCVQZ-PP, with core potentials. The valence is correlated, with any shells just under it, and the rest is frozen. It isn't extrapolated to a complete basis.", "thermal_terms": "An ideal gas at 1 bar, of rigid rotors with PBE0-D3(BJ)'s unscaled harmonic vibrations. The entropy of modes under about 100 cm⁻¹ is damped by Grimme's formula. Only one conformer counts, so entropies and free energies of floppy molecules are rough. All the methods share these terms, and the spin–orbit shift.", "charges_and_bond_orders": "Intrinsic charges and spin populations come from the DFT code's own form of intrinsic atomic orbitals, and bond orders are Wiberg–Mayer indices in similar orbitals.", "spin_orbit_coupling": "Only degenerate radicals' first-order lowering is counted, from their PBE0 orbitals, or for a free atom from the DFT code's built-in PBE atom."}, "check_against_measurements": "This reaction counts as unchecked, as the check had too few cases like it. On 36 measured main-group bond enthalpies (nearly all to H, halogens or alkyls, and none of them to Ga or In), ωB97M-V is off by a mean of 10 kJ/mol (3.1%), and passes the marks that were set beforehand.", "check_of_the_search": "Of 139 random reactions that were searched again, with 2.5 times the effort and other random starts, 0 of 263 species and 2 of 32 saddles came out over 4 kJ/mol lower. The largest fall in a barrier was 41 kJ/mol (13%). The reaction enthalpies moved by a mean of 0.1 kJ/mol (0.04%). That leaves out 1 whose repeat hadn't ended.", "products_less_reactants": {"enthalpy_at_298_K_kJ_per_mol": {"ωB97M-V": 443.7, "PBE0-D3(BJ)": 419.9, "r²SCAN-D4": 414.4, "ωB97M(2)": 440.5, "CCSD(T)": 437.8}, "agreement": "The 5 values agree on its sign. They span 29 kJ/mol, or 7% of ωB97M-V's.", "its_parts_kJ_per_mol": {"ωB97M-V electronic energy": 464.9, "spin–orbit shift": 0.0, "PBE0-D3(BJ) zero-point energy": -27.1, "heating to 298 K": 5.9}, "PBE0-D3(BJ)_entropy_at_298_K_J_per_mol_K": 117, "ωB97M-V_Gibbs_energy_at_1_bar_kJ_per_mol": {"298 K": 409, "500 K": 384, "700 K": 359}, "D3(BJ)_dispersion's_part_of_PBE0's_value_kJ_per_mol": 0.9}, "the_broken_bond_in_PBE0-D3(BJ)": {"ligand": "H", "distances_Å": {"B–H": 1.186}, "bond_order": 0.95, "relaxed_force_constant_N_per_m": 395, "ligand's_intrinsic_charge_e": 0.03, "ligand's_Bader_charge_e": -0.6, "electronic_energy_to_part_the_unrelaxed_fragments_kJ_per_mol": 442, "their_relaxation_afterwards_kJ_per_mol": {"the rest": -2, "the ligand": 0}}, "ceilings_on_the_rate": {"method": "A rough ceiling, as no path was searched: the equilibrium constant, times the rate at which the two products would rejoin if every collision of hard spheres 5 Å across did so, and at most kT/h. A barrier to rejoining, a change of spin or the need to line up makes the real rate lower, perhaps by powers of ten. It's the forward rate alone, in the high-pressure limit, so a small molecule at a reactor's pressure can be far slower, and a surface far faster. The rates aren't checked against measurements, and an error of 10 kJ/mol changes one 8-fold at 300 °C. The methods share their entropies, whose error can be tenfold too, and isn't in the spread.", "200 °C": {"log10_of_the_rate_per_s": {"ωB97M-V": -32.2, "PBE0-D3(BJ)": -29.6, "r²SCAN-D4": -29.0, "ωB97M(2)": -31.9, "CCSD(T)": -31.6}, "spread_across_methods_in_powers_of_ten": 3.2, "in_ωB97M-V": {"set_by": "the products' parting", "ΔH_kJ_per_mol": 446, "log10_of_the_prefactor_of_exp(−ΔH/RT)_per_s": 17.0}}, "300 °C": {"log10_of_the_rate_per_s": {"ωB97M-V": -23.7, "PBE0-D3(BJ)": -21.5, "r²SCAN-D4": -21.0, "ωB97M(2)": -23.4, "CCSD(T)": -23.1}, "spread_across_methods_in_powers_of_ten": 2.7, "in_ωB97M-V": {"set_by": "the products' parting", "ΔH_kJ_per_mol": 447, "log10_of_the_prefactor_of_exp(−ΔH/RT)_per_s": 17.1}}, "400 °C": {"log10_of_the_rate_per_s": {"ωB97M-V": -17.6, "PBE0-D3(BJ)": -15.8, "r²SCAN-D4": -15.4, "ωB97M(2)": -17.4, "CCSD(T)": -17.2}, "spread_across_methods_in_powers_of_ten": 2.3, "in_ωB97M-V": {"set_by": "the products' parting", "ΔH_kJ_per_mol": 448, "log10_of_the_prefactor_of_exp(−ΔH/RT)_per_s": 17.1}}}, "species": [{"species": "BHCl2", "name": "dichloroborane", "formula": "HBCl2", "spin": "singlet", "starts_relaxed": {"by the learned potential": 16, "by DFT, until clearly higher": 3}, "in_PBE0-D3(BJ)": {"bonds_to_the_centre": [{"ligand": "H", "count": 1, "distances_Å": {"B–H": 1.186}, "bond_order": 0.95, "relaxed_force_constant_N_per_m": 395, "ligand's_intrinsic_charge_e": 0.03}, {"ligand": "Cl", "count": 2, "distances_Å": {"B–Cl": 1.734}, "bond_order": 1.27, "relaxed_force_constant_N_per_m": 369, "ligand's_intrinsic_charge_e": -0.05}], "angles_degrees": {"Cl–B–Cl": [121], "Cl–B–H": [120]}, "centre's_charge_e": {"intrinsic": 0.07, "Bader": 2.01}, "dipole_moment_D": 0.47, "highest_filled_level_eV": -9.27, "orbital_gap_eV": 7.47, "zero_point_energy_kJ_per_mol": 39.0, "entropy_at_298_K_J_per_mol_K": 268, "strongest_harmonic_infrared_bands_[cm⁻¹,km/mol]": [[745, 27], [783, 9], [911, 177], [1095, 256], [2697, 69]], "atoms_Å": "B 0.000 0.000 0.000; H -0.209 -0.085 -1.164; Cl 1.224 1.085 0.574; Cl -0.923 -0.961 1.110"}}, {"species": "BCl2", "name": "boron dichloride", "formula": "BCl2", "spin": "doublet", "⟨S²⟩_in_ωB97M-V": 0.752, "starts_relaxed": {"by the learned potential": 8, "by DFT, until clearly higher": 3}, "in_PBE0-D3(BJ)": {"bonds_to_the_centre": [{"ligand": "Cl", "count": 2, "distances_Å": {"B–Cl": 1.719}, "bond_order": 1.35, "relaxed_force_constant_N_per_m": 373, "ligand's_intrinsic_charge_e": -0.01}], "angles_degrees": {"Cl–B–Cl": [125]}, "centre's_charge_e": {"intrinsic": 0.02, "Bader": 1.42}, "centre's_intrinsic_spin_population": 0.88, "dipole_moment_D": 0.28, "highest_filled_level_eV": -6.45, "orbital_gap_eV": 4.4, "zero_point_energy_kJ_per_mol": 11.9, "entropy_at_298_K_J_per_mol_K": 270, "strongest_harmonic_infrared_bands_[cm⁻¹,km/mol]": [[282, 1], [703, 19], [1008, 388]], "atoms_Å": "B 0.000 0.000 0.000; Cl -1.614 -0.338 0.486; Cl 0.955 -0.980 -1.041"}}, {"species": "H", "name": "hydrogen atom", "formula": "H", "smiles": "[H]", "spin": "doublet", "⟨S²⟩_in_ωB97M-V": 0.75}], "run_times": ["search over shapes, conformers and spins, with the learned potential OrbMol-v2, 2 runs (3 to 4 atoms): 9 to 22 s each on 4 vCPUs (AMD EPYC, Intel Xeon).", "PBE0-D3(BJ) relaxations and vibrations, in the DFT code, 3 runs (1 to 4 atoms): 4 to 58 s each on 4 vCPUs (AMD EPYC, Intel Xeon).", "single points in four functionals, with PBE0's charges and bond orders, in the DFT code, 3 runs (1 to 4 atoms): 7 to 21 s each on 4 vCPUs (AMD EPYC, Intel Xeon).", "CCSD(T) in a triple-zeta basis, and MP2 in a quadruple-zeta one, in the DFT code, 3 runs (1 to 4 atoms): 2 to 15 s each on 4 vCPUs (AMD EPYC).", "PBE0-D3(BJ) single points of the two unrelaxed fragments, in the DFT code (3 atoms): 5 s on 4 vCPUs (AMD EPYC)."]}